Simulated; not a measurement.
{"formula": "Li2UMo2O10", "space_group": "P-1", "property": "Bader charges", "method": {"name": "r²SCAN, with Bader's analysis of the density", "program": "our DFT code", "known_error": "In our tests on over 100 crystals, our DFT code's and VASP's mean charges of an element differed by 0.01 e in the median, and by about 0.3 e at most, in perchlorates, where our DFT code's match a calculation with all the electrons."}, "notes": ["Sites are numbered by element in the order of the structure's list, and are given only where an element's atoms differ by 0.05 e or more.", "A Bader charge is not an oxidation state: in a salt it's usually smaller, and in an alloy it also counts how the atoms share the space.", "Our own script averages the atoms' charges, and gives any maximum of the density on a bond between two like atoms of a non-metal or metalloid to those atoms.", "The values leave out spin–orbit coupling.", "The remaining notes are on the crystal's structure and ground state.", "Where empty 5f levels set the gap, that in r²SCAN can be far narrower than a hybrid functional's, and we haven't tested it against measurement.", "With spin–orbit coupling a gap in r²SCAN is usually too narrow, so it needn't be nearer the real one than the gap without."], "structure": {"cell": {"a": 5.391, "b": 5.814, "c": 8.241, "alpha": 108.1, "beta": 100.44, "gamma": 104.6}, "sites": [["Li", "2i", 0.4768, 0.2148, 0.4263], ["U", "1a", 0, 0, 0], ["Mo", "2i", 0.0813, 0.3459, 0.6949], ["O", "2i", 0.0235, 0.6256, 0.8243], ["O", "2i", 0.2085, 0.2072, 0.8439], ["O", "2i", 0.2215, 0.8724, 0.4555], ["O", "2i", 0.3043, 0.4316, 0.5777], ["O", "2i", 0.31, 0.061, 0.1593]], "relaxed_in": "r²SCAN", "starting_structure": "a measured one from the Crystallography Open Database"}, "values": {"mean_charges_e": {"Li": 0.92, "U": 3.1, "Mo": 2.75, "O": -1.04}, "charges_of_unlike_sites_e": {"O1": -1.07, "O2": -1.05, "O3": -1.06, "O4": -1.06, "O5": -0.98}, "mean_basin_volumes_Å3": {"Li": 3.2, "U": 15.1, "Mo": 11.0, "O": 18.1}}, "ground_state": {"method": "r²SCAN", "program": "our DFT code", "energy_above_hull_meV_per_atom": 0, "magnetic_order": "none"}, "run_times": {"this_property": ["Our DFT code, r²SCAN single point with Bader charges (15 atoms, 192 k-points): 15 s on 16 vCPUs (AMD EPYC)."]}}